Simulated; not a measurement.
{"formula": "Ba2Mg6In3", "space_group": "P-62m", "property": "electric field gradients and quadrupole couplings", "method": {"name": "r²SCAN", "program": "dft", "known_error": "In our tests on 74 crystals, 83 quadrupole couplings of various elements lay typically 10% from the measured ones, and within 25% four times in five, though small ones can be far off."}, "notes": ["Spin–orbit coupling is left out, which can move the gradients at and beside In. In our tests it moved some heavy elements' by next to nothing, and Bi's in Bi₂Se₃ by over half."], "caution": "Some of these results are doubtful; see the notes after them.", "values": {"sites": null}, "structure": {"cell": {"a": 8.941, "c": 4.846}, "sites": [["Ba", "2c", "1/3", "2/3", 0], ["Mg", "3f", 0.1978, 0, 0], ["Mg", "3g", 0.717, 0, 0.5], ["In", "3g", 0.3751, 0, 0.5]], "relaxed_in": "r²SCAN", "starting_structure": "a calculated one from the Alexandria database"}, "ground_state": {"method": "r²SCAN", "program": "dft", "energy_above_hull_meV_per_atom": 64, "magnetic_order": "none"}, "notes_on_the_results": {"notes": ["The gradients are for atoms at rest. Vzz is the tensor's principal value of largest size, in 10²¹ V/m², and η its asymmetry. C_Q is the size of eQVzz/h, for ¹¹⁵In, which has spin 9/2 and Q = +772 mb (Stone, IAEA, INDC(NDS)-0833, 2021). A site's number counts its element's sites in the structure's order. None is given as a value, since a gradient at In didn't settle.", "The gradient at In didn't settle, since its Vzz of about −2.85 changes by 1.11 on a coarser mesh of k-points.", "Vzz at other sites: Ba −0.98, Mg1 +0.79, Mg2 −1.43.", "At another element's site that isn't called unsure, a coarser mesh of k-points may change the gradient by up to a quarter, or by 0.04 × 10²¹ V/m² where it is small."]}, "run_times": {"this_property": ["r²SCAN single point with electric field gradients (11 atoms, 637 k-points): 13 s on 16 vCPUs (AMD EPYC).", "r²SCAN single point with electric field gradients (11 atoms, 360 k-points): 26 s on 4 vCPUs (AMD EPYC).", "Together these used 5.2 vCPU-minutes."]}}